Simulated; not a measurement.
{"material": "Pmmn CuTe(001) on Fd-3m LuRh₂(111)", "family": "joints between two conductors", "design": {"substrate": "LuRh2", "film": "CuTe", "fit": 1}, "method": "One abrupt interface between two stoichiometric slabs in vacuum, at 0 K, with the film strained to the substrate. Indices are on the axes of each space group's standard setting. Each crystal was relaxed beforehand in r²SCAN+rVV10 in VASP. The learned potential PET-MAD ranked its faces and endings, and with D3 chose the arrangement, and but for magnetic metals and some other magnets set the film's thinning and inner displacements and each slab's far face, which DFT holds as they are. r²SCAN+rVV10 in our DFT code (PAW, 480 eV, dipole correction) relaxed up to 6 Å on each side of the interface, and the same atoms of each slab alone, for up to three pairs of endings. The values are those of the pair with the highest work of separation less the cost of its two cuts, which is the potential's less what the bare slabs gain in DFT.", "check_against_measurements": {"summary": "The works were compared with published values for 30 pairs. The 6 pairs of solid elements, whose values rest on estimated surface energies, were 0.27 J/m² off (root mean square), but the 24 of a metal on a carbide, nitride or boride, mostly measured as liquid drops and then raised by 28% (the median by which the solid metals' calculated surface energies exceed their liquids' measured surface tensions), were 1.3 J/m² too high on average, and their differences hardly beat predicting none (1.15 against 1.26 J/m²). The work functions of 41 faces, nearly all of elements, were 0.31 eV off, and 0.11 eV too low on average. Works between other compounds, and the distance, are unchecked. About a fifth of the library was added after this comparison: most of its magnets, ordered alloys and semimetals, every crystal of over 24 atoms, and those with Pr, Nd or a noble gas.", "properties": {"work of separation": {"bar": "missed, with an error in a change of 1.18 J/m², against a bar of 0.45 and 1.44 for predicting no change", "least_change_taken_as_resolved": "1.45 J/m²"}, "contact potential": {"bar": "missed, with an error in a change of 0.41 eV, against a bar of 0.30 and 0.82 for predicting no change", "least_change_taken_as_resolved": "0.45 eV"}}}, "warnings": ["The 4f electrons of Lu are held in the core, as for a trivalent atom, by pslibrary's PAW files with an added f projector that was set by agreement with VASP.", "Nothing tests how far the two crystals would react in time, or whether this interface could be grown. Other faces, endings or oxygen contents can give very different values."], "caution": "Some of these results are doubtful; see the notes after them.", "substrate": {"formula": "LuRh2", "space_group": "Fd-3m", "lattice_lengths_A": [7.389, 7.389, 7.389], "face": "(111)", "cells_in_the_ending": 1, "outer_planes_before_relaxing": "Lu, Rh at 0.5 Å, Lu at 1.1 Å, Rh₃ at 2.7 Å", "on_the_relaxed_bare_face": "each element's outermost atom lies at a depth of 0.0 Å for Lu and 0.3 Å for Rh", "bare_work_function_eV": 3.84}, "film": {"formula": "CuTe", "space_group": "Pmmn", "lattice_lengths_A": [3.195, 3.984, 7.101], "face": "(001)", "cells_in_the_ending": 1, "outer_planes_before_relaxing": "Te, Cu at 1.7 Å, Cu at 2.2 Å", "on_the_relaxed_bare_face": "each element's outermost atom lies at a depth of 0.0 Å for Te and 1.6 Å for Cu", "note": "The lattice lengths are the unstrained crystal's, and the bare levels the strained film's.", "bare_work_function_eV": 4.79}, "fit": "9 cells of CuTe(001) on 5 of LuRh₂(111), with [1-10] along [10-1], in 118.2 Å² and 162 atoms; the film is strained by +2.4% and +0.8% in the plane and −2.1% along its normal", "values": {"work_of_separation_J_per_m2": 1.97, "shortest_distance_across_A": 2.55, "contact_potential_eV": 0.95}, "standard_errors": {}, "definitions": {"work_of_separation_J_per_m2": "The energy to part the interface into two relaxed slabs, with the film still strained.", "shortest_distance_across_A": "The shortest distance between an atom of the substrate and one of the film.", "contact_potential_eV": "The film's work function less the substrate's, on the bare faces that join."}, "search": ["the learned potential PET-MAD, with D3's dispersion, relaxed 30 placings of 3 pairs of endings, and has a work of separation of 2.04 J/m² for this one", "LuRh₂ ends, before relaxing and in one cell of its face, in Lu, Rh at 0.5 Å, Lu at 1.1 Å, Rh₃ at 2.7 Å", "CuTe ends, before relaxing and in one cell of its face, in Te, Cu at 1.7 Å, Cu at 2.2 Å"], "other_endings": ["in the same DFT with LuRh₂ ending in Lu, Rh₃ at 1.6 Å, which ranks 0.36 J/m² behind: contact potential +2.20 eV and work of separation 1.71 J/m², with a bare work function of 2.59 eV for LuRh₂ and Te–Rh nearest across (its joined cell's furthest atom, of Te, moved 2.46 Å; less sure, for a rearranged joined cell, the start of a reaction or of mixing and a slab that may have changed form)", "in the same DFT with LuRh₂ ending in Rh₃, Lu at 1.6 Å, Rh at 2.1 Å, Lu at 2.7 Å, which ranks 0.47 J/m² behind: contact potential −0.44 eV and work of separation 1.50 J/m², with a bare work function of 5.23 eV for LuRh₂ and Te–Rh nearest across (its joined cell's furthest atom, of Te, moved 0.49 Å)"], "bonding": "shortest distance across 2.55 Å (Te–Rh, the film's atom first); contacts within 1.17 times their covalent radii and 0.7 Å of both atoms' shortest: Te–Rh 6.8 per nm² at 2.55–2.84 Å, Te–Lu 14.4 per nm² at 2.89–3.30 Å, Cu–Lu 1.7 per nm² at 3.32–3.50 Å", "structure": {"cell_A": [[5.225, 0.0, 0.0], [-2.613, 22.625, 0.0], [0.0, 0.0, 38.4]], "symbols": "Rh Rh Rh Lu Rh Lu Rh Rh Rh Lu Rh Lu Rh Rh Rh Lu Rh Lu Rh Rh Rh Lu Rh Lu Rh Rh Rh Lu Rh Lu Rh Rh Rh Lu Rh Lu Rh Rh Rh Lu Rh Lu Rh Rh Rh Lu Rh Lu Rh Rh Rh Lu Rh Lu Rh Rh Rh Lu Rh Lu Rh Rh Rh Lu Rh Lu Rh Rh Rh Lu Rh Lu Rh Rh Rh Lu Rh Lu Rh Rh Rh Lu Rh Lu Rh Rh Rh Lu Rh Lu Te Cu Cu Te Te Cu Cu Te Te Cu Cu Te Te Cu Cu Te Te Cu Cu Te Te Cu Cu Te Te Cu Cu Te Te Cu Cu Te Te Cu Cu Te Te Cu Cu Te Te Cu Cu Te Te Cu Cu Te Te Cu Cu Te Te Cu Cu Te Te Cu Cu Te Te Cu Cu Te Te Cu Cu Te Te Cu Cu Te", "substrate_atoms": 90, "positions_from_the_learned_potential_A": [[3.93, 0.75, 7.35], [1.29, 0.75, 7.35], [2.61, 3.04, 7.35], [-0.0, 3.01, 8.54], [2.61, 1.51, 9.4], [2.61, 22.62, 9.83], [1.3, 2.27, 11.49], [3.93, 2.27, 11.48], [0.0, 22.61, 11.49], [0.0, 0.0, 13.08], [-0.01, 3.05, 13.64], [2.61, 1.52, 13.98], [3.88, 3.78, 15.79], [1.27, 3.8, 15.76], [-0.0, 1.52, 15.74], [2.6, 1.56, 17.02], [0.01, 0.01, 17.89], [-0.02, 2.87, 18.36], [1.32, 5.27, 7.35], [3.91, 5.27, 7.35], [0.0, 7.56, 7.35], [2.61, 7.54, 8.54], [0.0, 6.03, 9.4], [2.61, 4.52, 9.83], [3.91, 6.79, 11.49], [1.32, 6.79, 11.48], [0.0, 4.51, 11.49], [2.61, 4.53, 13.08], [2.59, 7.54, 13.68], [-0.02, 6.04, 14.06], [1.2, 8.28, 15.77], [3.84, 8.32, 15.83], [2.54, 6.02, 15.84], [-0.2, 5.98, 17.19], [2.52, 4.42, 18.04], [2.36, 7.53, 18.28], [3.93, 9.8, 7.35], [1.29, 9.8, 7.35], [2.61, 12.09, 7.35], [-0.0, 12.06, 8.54], [2.61, 10.56, 9.4], [-0.0, 9.05, 9.83], [1.3, 11.32, 11.49], [-1.29, 11.32, 11.48], [2.61, 9.04, 11.49], [-0.0, 9.05, 13.08], [0.01, 12.04, 13.68], [2.62, 10.55, 14.03], [-1.24, 12.89, 15.81], [1.39, 12.84, 15.78], [0.02, 10.56, 15.85], [2.66, 10.58, 17.08], [-0.14, 8.95, 18.11], [0.07, 12.16, 18.24], [1.32, 14.32, 7.35], [-1.32, 14.32, 7.35], [0.0, 16.61, 7.35], [2.61, 16.59, 8.54], [0.0, 15.08, 9.4], [2.61, 13.57, 9.83], [-1.31, 15.84, 11.49], [1.32, 15.84, 11.48], [0.0, 13.56, 11.49], [2.61, 13.58, 13.08], [2.62, 16.63, 13.66], [0.02, 15.09, 14.03], [1.42, 17.43, 15.85], [-1.18, 17.37, 15.75], [2.68, 15.12, 15.75], [0.18, 15.18, 17.13], [2.68, 13.72, 17.97], [2.84, 16.65, 18.37], [-1.29, 18.85, 7.35], [1.29, 18.85, 7.35], [2.61, 21.14, 7.35], [-0.0, 21.11, 8.54], [2.61, 19.61, 9.4], [-0.0, 18.1, 9.83], [1.3, 20.37, 11.49], [-1.29, 20.37, 11.48], [2.61, 18.09, 11.49], [-0.0, 18.1, 13.08], [0.01, 21.07, 13.64], [2.62, 19.61, 14.04], [-1.29, 21.91, 15.72], [1.33, 21.9, 15.7], [0.02, 19.64, 15.86], [2.63, 19.68, 17.14], [0.06, 18.09, 18.07], [0.01, 21.29, 18.29], [-0.79, 22.41, 31.05], [3.42, 1.04, 29.42], [0.23, 21.16, 28.9], [1.82, 22.42, 27.28], [-0.63, 22.34, 23.57], [3.54, 1.22, 22.21], [0.37, 20.73, 21.56], [2.08, 22.29, 20.37], [-0.21, 2.3, 31.05], [1.38, 3.56, 29.42], [0.81, 1.05, 28.9], [2.4, 2.3, 27.28], [0.01, 2.34, 23.85], [1.57, 3.8, 22.26], [0.95, 1.42, 21.67], [2.68, 2.47, 19.93], [2.98, 4.81, 31.05], [-0.65, 6.07, 29.42], [4.0, 3.56, 28.9], [0.37, 4.82, 27.28], [3.32, 4.78, 23.85], [-0.23, 6.04, 22.33], [4.33, 3.63, 21.65], [0.88, 5.34, 19.96], [0.95, 7.33, 31.05], [2.54, 8.58, 29.42], [1.97, 6.08, 28.9], [3.56, 7.33, 27.28], [1.24, 7.16, 24.11], [2.7, 8.66, 22.63], [2.42, 6.25, 21.86], [4.13, 7.85, 20.57], [-1.08, 9.84, 31.05], [0.51, 11.1, 29.42], [-0.06, 8.59, 28.9], [1.53, 9.85, 27.28], [4.03, 9.73, 24.58], [0.38, 11.22, 23.34], [0.13, 8.87, 22.54], [1.68, 10.1, 19.78], [2.11, 12.35, 31.05], [-1.52, 13.61, 29.42], [3.13, 11.11, 28.9], [-0.5, 12.36, 27.28], [2.05, 12.52, 24.72], [3.59, 13.6, 22.96], [2.8, 11.13, 22.7], [-0.64, 11.99, 21.09], [0.08, 14.87, 31.05], [1.67, 16.13, 29.42], [1.1, 13.62, 28.9], [2.69, 14.87, 27.28], [0.01, 14.94, 24.38], [1.69, 15.87, 22.72], [1.03, 13.44, 22.42], [2.6, 14.25, 20.51], [-1.95, 17.38, 31.05], [-0.36, 18.64, 29.42], [-0.93, 16.13, 28.9], [0.66, 17.39, 27.28], [-1.94, 17.37, 24.1], [-0.33, 18.4, 22.35], [-1.12, 15.92, 22.04], [0.58, 16.73, 20.29], [1.24, 19.89, 31.05], [-2.39, 21.15, 29.42], [2.26, 18.65, 28.9], [-1.37, 19.9, 27.28], [1.3, 19.8, 23.82], [-2.12, 20.69, 22.22], [2.24, 18.21, 21.81], [-1.44, 19.34, 19.96]], "relaxed_positions_A": [[3.93, 0.75, 7.35], [1.29, 0.75, 7.35], [2.61, 3.04, 7.35], [-0.0, 3.01, 8.54], [2.61, 1.51, 9.4], [2.61, 22.62, 9.83], [1.3, 2.27, 11.49], [3.93, 2.27, 11.48], [0.0, 22.61, 11.49], [0.0, 0.0, 13.08], [-0.02, 3.05, 13.64], [2.61, 1.51, 13.94], [3.91, 3.8, 15.78], [1.3, 3.8, 15.72], [0.01, 1.52, 15.72], [2.63, 1.58, 16.99], [0.01, -0.0, 17.87], [0.0, 2.85, 18.32], [1.32, 5.27, 7.35], [3.91, 5.27, 7.35], [0.0, 7.56, 7.35], [2.61, 7.54, 8.54], [0.0, 6.03, 9.4], [2.61, 4.52, 9.83], [3.91, 6.79, 11.49], [1.32, 6.79, 11.48], [0.0, 4.51, 11.49], [2.61, 4.53, 13.08], [2.59, 7.52, 13.67], [-0.02, 6.05, 14.04], [1.19, 8.27, 15.74], [3.83, 8.32, 15.83], [2.55, 6.03, 15.87], [-0.16, 6.0, 17.17], [2.52, 4.35, 18.05], [2.38, 7.54, 18.27], [3.93, 9.8, 7.35], [1.29, 9.8, 7.35], [2.61, 12.09, 7.35], [-0.0, 12.06, 8.54], [2.61, 10.56, 9.4], [-0.0, 9.05, 9.83], [1.3, 11.32, 11.49], [-1.29, 11.32, 11.48], [2.61, 9.04, 11.49], [0.0, 9.05, 13.08], [0.01, 12.03, 13.69], [2.62, 10.55, 14.0], [-1.28, 12.86, 15.81], [1.35, 12.85, 15.78], [0.0, 10.55, 15.86], [2.62, 10.56, 17.06], [-0.09, 8.94, 18.11], [0.03, 12.14, 18.27], [1.32, 14.32, 7.35], [-1.32, 14.32, 7.35], [0.0, 16.61, 7.35], [2.61, 16.59, 8.54], [0.0, 15.08, 9.4], [2.61, 13.57, 9.83], [-1.31, 15.84, 11.49], [1.32, 15.84, 11.48], [0.0, 13.56, 11.49], [2.61, 13.58, 13.08], [2.61, 16.63, 13.65], [0.02, 15.08, 14.01], [1.4, 17.42, 15.84], [-1.19, 17.37, 15.72], [2.68, 15.1, 15.72], [0.14, 15.16, 17.13], [2.65, 13.74, 17.98], [2.79, 16.63, 18.27], [-1.29, 18.85, 7.35], [1.29, 18.85, 7.35], [2.61, 21.14, 7.35], [-0.0, 21.11, 8.54], [2.61, 19.61, 9.4], [-0.0, 18.1, 9.83], [1.3, 20.37, 11.49], [-1.29, 20.37, 11.48], [2.61, 18.09, 11.49], [0.0, 18.1, 13.08], [-0.0, 21.03, 13.66], [2.62, 19.6, 14.02], [-1.3, 21.91, 15.7], [1.33, 21.9, 15.69], [0.02, 19.64, 15.91], [2.64, 19.69, 17.15], [0.05, 17.99, 18.09], [-0.01, 21.34, 18.3], [-0.83, 22.48, 31.25], [3.37, 1.11, 29.62], [0.19, 21.23, 29.1], [1.78, 22.48, 27.48], [-0.61, 22.35, 23.53], [3.62, 1.17, 22.22], [0.38, 20.8, 21.56], [2.16, 22.26, 20.36], [-0.25, 2.37, 31.25], [1.34, 3.63, 29.62], [0.77, 1.12, 29.1], [2.36, 2.37, 27.48], [-0.0, 2.37, 23.91], [1.5, 3.89, 22.34], [0.93, 1.5, 21.69], [2.67, 2.39, 19.92], [2.94, 4.88, 31.25], [-0.69, 6.14, 29.62], [3.96, 3.63, 29.1], [0.33, 4.89, 27.48], [3.36, 4.78, 23.84], [-0.21, 6.0, 22.31], [4.33, 3.56, 21.63], [0.9, 5.31, 19.92], [0.91, 7.39, 31.25], [2.5, 8.65, 29.62], [1.93, 6.15, 29.1], [3.52, 7.4, 27.48], [1.31, 7.16, 24.02], [2.54, 8.83, 22.48], [2.45, 6.27, 21.81], [4.19, 7.86, 20.56], [-1.12, 9.91, 31.25], [0.47, 11.17, 29.62], [-0.1, 8.66, 29.1], [1.49, 9.92, 27.48], [3.87, 9.79, 24.56], [0.45, 11.13, 23.44], [-0.03, 8.82, 22.64], [1.77, 10.13, 19.79], [2.07, 12.42, 31.25], [-1.56, 13.68, 29.62], [3.09, 11.17, 29.1], [-0.54, 12.43, 27.48], [1.98, 12.62, 24.81], [3.58, 13.68, 23.01], [2.79, 11.29, 22.74], [-0.59, 12.0, 21.2], [0.04, 14.94, 31.25], [1.63, 16.2, 29.62], [1.06, 13.69, 29.1], [2.65, 14.94, 27.48], [0.04, 14.93, 24.42], [1.8, 15.79, 22.83], [1.13, 13.39, 22.43], [2.65, 14.31, 20.46], [-1.99, 17.45, 31.25], [-0.4, 18.71, 29.62], [-0.97, 16.2, 29.1], [0.62, 17.46, 27.48], [-1.92, 17.39, 24.15], [-0.35, 18.48, 22.39], [-1.09, 15.98, 22.04], [0.64, 16.77, 20.36], [1.2, 19.96, 31.25], [-2.43, 21.22, 29.62], [2.22, 18.72, 29.1], [-1.41, 19.97, 27.48], [1.34, 19.82, 23.82], [-2.09, 20.66, 22.22], [2.27, 18.2, 21.86], [-1.41, 19.3, 19.93]], "largest_force_eV_per_A": 0.063}, "notes_on_the_results": {"known_limit": "Where our DFT code holds a lanthanide's 4f shell in the core, it uses pslibrary's PAW files with an added f projector. That projector was set by agreement with VASP, so a repeat in VASP isn't wholly independent. ", "warnings": ["The crystals have begun to react or mix, and the values include that. These atoms have lost at least half of their shortest bonds to their own crystal, and are bonded to the other: 1 Te of CuTe (from Cu to Rh).", "In the joined cell, through much of the slab of CuTe, some distances between neighbours have changed by about 0.4 Å beyond any strain, so it may no longer have the structure that is named."]}, "run_times": ["structure search with the learned potential PET-MAD and D3 (162 atoms): 161 s on 16 vCPUs (Intel Xeon).", "r²SCAN+rVV10 relaxation of a slab in our DFT code, 3 runs (162 atoms): 2,141 to 4,792 s each on 60 vCPUs (AMD EPYC, Intel Xeon).", "r²SCAN+rVV10 single point of a slab in our DFT code, 3 runs (162 atoms): 756 to 2,253 s each on 60 vCPUs (AMD EPYC, Intel Xeon).", "r²SCAN+rVV10 relaxation of a slab in our DFT code, 3 runs (90 atoms): 1,469 to 1,875 s each on 16 vCPUs (Intel Xeon).", "r²SCAN+rVV10 single point of a slab in our DFT code, 3 runs (90 atoms): 668 to 1,223 s each on 16 vCPUs (Intel Xeon).", "r²SCAN+rVV10 relaxation of a slab in our DFT code (72 atoms): 214 s on 16 vCPUs (Intel Xeon).", "r²SCAN+rVV10 single point of a slab in our DFT code (72 atoms): 89 s on 16 vCPUs (AMD EPYC).", "a step, with no result as it stopped with an error, 6 runs: 5 to 9 s each on 16 vCPUs (Intel Xeon)."]}